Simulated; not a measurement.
{"formula": "Zn2Si2SbAs3", "space_group": "C2", "property": "point defect", "of": {"defect": "Si vacancy"}, "method": {"name": "r²SCAN supercell at one k-point, searched from several starting structures in PBEsol, corrected for its size, and set against HSE06's band edges", "program": "VASP 6.6.1, with our DFT code for the band edges and the permittivity, and pydefect 0.10.1 for the correction"}, "notes": ["Charges from +2 to −4 were calculated, in a supercell of 48 atoms whose images lie 10.6 Å apart. There, at one mean-value k-point, away from Γ, VASP relaxed 55 defect structures with PBEsol, and then, with r²SCAN, the best at each charge that the defect held. A relaxation stops, often at its first step in the second functional, once it is predicted to gain under 4 meV more in the first or 8 meV in the second, and that gain is counted. One that runs out of steps may have up to 50 meV left. The size correction (after Kumagai and Oba) uses a static permittivity of 13.1 to 13.9 by axis."], "caution": "Some of these results are doubtful; see the notes after them.", "structure": {"cell": {"a": 12.498, "b": 5.71, "c": 5.738, "beta": 116.67}, "sites": [["Zn", "4c", 0.1306, 0, 0.8673], ["Si", "4c", 0.1291, 0.5255, 0.3906], ["Sb", "2a", 0, 0.2702, 0], ["As", "2b", 0, 0.755, 0.5], ["As", "4c", 0.2499, 0.2658, 0.7359]], "relaxed_in": "r²SCAN", "starting_structure": "a calculated one, made by putting other elements into a structure from the Materials Project or the Crystallography Open Database and relaxing it with the learned potential PET-OMat"}, "values": {"host_band_gap_eV": 1.38, "stable_charges": [2, 1, 0, -2, -3], "further_charges_may_be_stable": true, "transition_levels": [{"charges": "+2/+1", "above_valence_band_eV": 0.0, "below_conduction_band_eV": 1.38}, {"charges": "+1/0", "above_valence_band_eV": 0.27, "below_conduction_band_eV": 1.11}, {"charges": "0/-2", "above_valence_band_eV": 0.94, "below_conduction_band_eV": 0.44}, {"charges": "-2/-3", "above_valence_band_eV": 1.23, "below_conduction_band_eV": 0.15}], "formation_energy_with_fermi_level_at_valence_band_top_eV": {"+2": 1.46, "+1": 1.46, "0": 1.73, "-1": 2.77, "-2": 3.6, "-3": 4.83, "-4": 6.36}, "formation_energy_with_fermi_level_in_mid_gap_eV": 1.73, "growth_for_these_energies": {"favours_the_defect": "most", "chemical_potentials_from_elements_at_0_K_eV": {"Si": 0.0}, "in_equilibrium_with": ["the phases into which the crystal would decompose, in its place", "elemental Si"]}, "unpaired_electrons": {"+2": 0, "+1": 1, "0": 0, "-2": 0, "-3": 1}, "capture_of_a_carrier": {"charge_before": -2, "captures": "hole", "zero_phonon_line_eV": 0.83, "relaxation_energy_eV": 0.17, "mean_phonon_energy_meV": 18, "huang_rhys_factor": 9.6, "classical_barrier_to_nonradiative_capture_eV": 0.65, "emission_peak_if_radiative_eV": 0.66, "emission_width_at_300_K_eV": 0.22}}, "ground_state": {"method": "r²SCAN", "program": "our DFT code", "energy_above_hull_meV_per_atom": 32, "magnetic_order": "none"}, "notes_on_the_results": {"notes": ["Aligned by the mean electrostatic potential, HSE06's valence-band top lies 0.21 eV below r²SCAN's, and its conduction-band bottom 0.15 eV above r²SCAN's, whose gap is 1.02 eV with the supercell's settings. These values leave out spin–orbit coupling, which narrows the ground state's gap by 0.09 eV. Unless it is said below, a deep level stays put while those edges move, so its depth changes by that edge's shift.", "The level (0/−2) takes more than one electron at once (negative U), and there the charge −1 lies 0.10 eV higher.", "At a charge of −3, with one unpaired electron and 51% of the atoms' spin on one Sb and one As, its 3 nearest As (at first 2.38 Å away) move about 0.2 Å inwards, and its nearest Sb (at first 2.55 Å away) moves about 0.5 Å inwards. At a charge of −2, its 3 nearest As (at first 2.38 Å away) move about 0.2 Å inwards, and its nearest Sb (at first 2.55 Å away) moves about 0.7 Å inwards, and one As and one Sb have formed a bond of 2.92 Å. At a charge of 0, one Sb atom nearby moves 2.0 Å, into the empty site, and then has 3 As at 2.67 Å. At a charge of +1, with one unpaired electron and 41% of the atoms' spin on one Si, one Sb atom nearby moves 2.0 Å, into the empty site, and then has 3 As at 2.65 to 2.69 Å. At a charge of +2, one Sb atom nearby moves 2.0 Å, into the empty site, and then has 3 As at 2.64 to 2.68 Å.", "These energies put the crystal 32 meV per atom above its competing phases of other formulas, so it is taken as level with them, which narrows the chemical potentials' range or fixes them.", "At a charge of −2 the defect can capture a hole from the valence-band top, which frees 0.83 eV. The atoms then move, by 3.8 amu^½ Å in mass-weighted distance, and give 0.17 eV to phonons, so the emission peaks at 0.66 eV. By the forces that set off that motion, the phonons' mean energy is 18 meV, and so the Huang–Rhys factor is 9.6. That makes the band 0.13 eV wide at half its height in the cold, and 0.22 eV at 300 K. The two states' parabolas cross 0.65 eV up, which is the classical barrier to capture without light. Any error in HSE06's gap passes into these energies. This capture is at the level (−1/−2), 0.83 eV above the valence-band top and 0.55 eV below the conduction-band bottom. That isn't among the levels above, since the state at a charge of −1 misses being stable by 0.10 eV where it comes nearest. In that state, with one unpaired electron and 41% of the atoms' spin on one As, its 3 nearest As (at first 2.38 Å away) move by up to 0.1 Å outwards and 0.2 Å inwards, and its nearest Sb (at first 2.55 Å away) moves about 0.85 Å inwards, and one As and one Sb have formed a bond of 2.88 Å. Stiff modes rule the phonons' mean energy, so the Huang–Rhys factor is a lower bound. In our tests in GaN, this method's emission peaks were 0.15 to 0.9 eV too low.", "At a charge of −2 or above, the vacancy's holes can bond the anions around it in many ways. So further starting structures brought those anions together, or moved one towards the empty site. The most promising new structures, if any, were also relaxed in r²SCAN, and count where it finds them clearly lower. A still lower one isn't ruled out. That near the valence-band top, and at so high a charge, (+2/+1) may not lie in the gap at all, given the error of the correction for the cell's size. That near the conduction-band bottom, and at so high a charge, (−2/−3) may not lie in the gap at all, given the error of the correction for the cell's size.", "The closed shell at a charge of −4 didn't come out stable, but may be, since in r²SCAN the size correction and the valence-band top's move to HSE06's come to over two thirds of its level's height.", "The size correction reaches 2.8 eV, so the energy at a charge of −3 and −4 is less sure. The level (+2/+1) lies inside r²SCAN's own valence band, and would leave the gap if it moved with that edge to HSE06's. At a charge of 0, +1 and +2 it has in effect become Sb on Si's site beside a vacancy of Sb. No barrier to that change was calculated, so a plain vacancy may persist, with other levels. Only the nearest neighbours are listed, so longer bonds may be left out.", "The remaining notes are on the crystal's structure and ground state.", "Without spin–orbit coupling, a narrow gap in r²SCAN of a compound of Sb, Te, Hg or Tl can be too wide as well as too narrow."], "on_the_method": {"known_error": "This sort of defect wasn't checked systematically, but donors' levels deeper than 0.1 eV were 0.4 eV from measured ones on average, and anion vacancies' 0.6 eV; formation energies were 0.5 eV off for Schottky and Frenkel pairs, nearly all in halides, and a like calculation of neutral oxygen vacancies was 0.8 eV off."}}, "run_times": {"this_property": ["Our DFT code, r²SCAN single point (8 atoms, 48 k-points): 6 s on 4 vCPUs (AMD EPYC 9R45).", "Our DFT code, HSE06 single point with band energies (8 atoms, 75 k-points, bands at 2 k-points): 1.7 min on 16 vCPUs (AMD EPYC).", "Our DFT code, r²SCAN single point with band energies (8 atoms, 5×5×5 k-mesh, bands at 4 k-points): 13 s on 4 vCPUs (Intel Xeon 6975P-C).", "Our DFT code, r²SCAN DFPT Γ-point phonons, permittivity and Born charges with their ground state (8 atoms, 128 k-points, 432-point k-mesh for the density and further k-points of its own for the field's response): 4.8 min on 16 vCPUs (AMD EPYC).", "pydefect, finite-size charge corrections, 50 runs: 2 to 4 s each on 4 vCPUs (AMD EPYC), summing to 2.1 min.", "Its runs, timed or not, include those on the perfect crystal, and any on an element, but not those behind its hull of competing phases."]}}